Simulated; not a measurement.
{"series": "Films of Ni3Al (L12) with diffuse faces", "what_changes": "the face and the current's direction", "about": "These values are gathered from the members' own records, and the series may have further members that aren't given here. A pair of members is compared in the methods that have both. The methods disagree on it if two put it in opposite orders, each by more than any stated margin, and it's otherwise too close to tell if one is within that margin. Signs are counted likewise. A percentage is null where the mean size is within the margin. Agreement between methods doesn't show that they're right.", "quantities": [{"quantity": "the resistivity at 10 nm and 295 K, in µΩ cm", "methods_and_checks": ["Plane-wave PAW DFT, on perfect crystals, each at its functional's own 0 K lattice. Each film or square line is a flawless single crystal at 295 K, with the bulk's bands, and with walls that are assumed to scatter every electron diffusely. Grain boundaries, liners, surface states and confinement are left out, so the narrowest widths only show that model's limit. It's solved in the relaxation-time approximation, in which each state takes the transport time of the nearest patch of the Fermi surface in the bulk's full Boltzmann solution for scattering by phonons. A mean is over 192 evenly spread orientations, as for long grains in series. This model passed its lab check on elemental metals' films. With diffuse faces the main method differed from 16 measured rises in resistivity of thin single-crystal films, of 6 elemental metals and nearly all from one laboratory, by 39% on average (12 too low), where our limit for passing is 50%, and gave about half of the one magnet's. It differed from 12 less certain values by a factor of 1.5 on average. An earlier study of this model missed a stricter limit on more films. Lines are unchecked. No compound has a firm check. The indices count a conventional cell whose a, b and c are 3.52, 3.52 and 3.52 Å. Our search can't find a magnetic order that needs a wider cell, or that is lower only once its own lattice has relaxed. A magnet's two spins are assumed to conduct apart, with no mixing and no scattering by magnons, so its resistivity can be far too low and its paths far too long."], "members": [{"member": "(001), with the current along [100]"}, {"member": "(001), with the current at right angles to [100]"}, {"member": "(110), with the current along [001]"}, {"member": "(110), with the current at right angles to [001]"}, {"member": "(111), with the current along [10-1]"}, {"member": "(111), with the current at right angles to [10-1]"}]}]}